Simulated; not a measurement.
{"molecule": "NiO2", "what": "The cross section and rate for the ionisation of nickel dioxide by electrons, with its polarisability, in the gas", "formula": "NiO2", "about": "Each species is calculated as one molecule in vacuum, in its lowest form found. Molecules are chosen to fill series, and some have never been made.", "series": ["The ions of MO2, in the gas"], "method": {"structure": "The lowest form found of the neutral, a quintet, from starts that the learned potential OrbMol-v2 proposed. It was relaxed in ωB97X-D3(BJ), in PySCF.", "cross_section": "The binary-encounter-Bethe (BEB) model of Kim and Rudd (Phys. Rev. A 50, 3954), a formula with no fitted constant, on the binding and kinetic energies of Hartree–Fock orbitals from PySCF 2.15.1. Those are in def2-TZVP. The level with the largest share (100%) of the orbital that ωB97X-D3(BJ)'s ion lacks is moved to ωB97M-V's vertical ionisation energy, as is any that lies above that, and the others keep Hartree–Fock's energies, which are often too deep. The rates depend strongly on those levels, so they're rougher than the peak. It's the total over all the ions that a collision gives, but leaves out excitation followed by autoionisation. Orbitals of like energies are listed together. Atoms beyond Ne have that basis uncontracted, and SBKJC core potentials, after Huo and Kim (Chem. Phys. Lett. 319, 576). Ionisation from those cores is left out.", "on_G₀W₀'s_levels": "The same sum, on ωB97X-D3(BJ)'s orbitals in that basis, with their binding energies from PySCF's G₀W₀ (density-fitted, by analytic continuation), and with no level moved. Each estimates a band of the photoelectron spectrum, without spin–orbit coupling, though beyond about 20 eV a real band often breaks up into satellites. Levels that DFT puts deeper than 40 eV only keep DFT's energies, and are marked so. A level's make-up is Löwdin's, in the free atoms' orbitals. Each spin has levels of its own, which only roughly stand for the ion's multiplets.", "dipole_and_polarisability": "ωB97M-V without its VV10 term, in PySCF, with all electrons in x2c-TZVPPall and diffuse functions. The polarisability is the electronic part alone, from the dipole in small static fields."}, "checks_against_measurements": ["On 1 measured peak cross section of a transition metal's compound, BEB on Hartree–Fock's levels is off by 0.30 Å² (2.0%), but that is too few to judge. BEB on G₀W₀'s levels is off by 9.7%.", "The rates, and the cross sections away from the peak, aren't checked.", "On 23 measured first photoelectron bands of transition metals' compounds (mostly closed shells), G₀W₀ is off by a mean of 0.25 eV (2.6%) and at most 0.7 eV, which passes the limit of 5% that was set beforehand. Their deeper levels aren't checked.", "On 16 measured polarisabilities (of hydrides, halides, three metallocenes and OsO4), ωB97M-V is off by a mean of 0.31 Å³ (3.6%), which passes the limit of 6% that was set beforehand, as do its trends. It had no case like this one, so this counts as unchecked."], "doubts": ["Some of these results are doubtful; see the notes after them."], "vertical_ionisation_energy_eV": {"ωB97M-V": 11.0, "PBE0-D3(BJ)": 10.86, "r²SCAN-D4": 10.96, "B2GP-PLYP-D3(BJ)": 10.39, "CCSD(T)": 10.94}, "Hartree–Fock_orbitals_[binding_eV,kinetic_eV,electrons]": [[12.6, 55.3, 1, "moved to the ionisation energy"], [13.0, 59.3, 1], [13.4, 64.6, 1], [13.8, 82.1, 1], [14.1, 94.8, 1], [14.4, 87.7, 1], [14.6, 63.6, 2], [15.9, 104.4, 1], [17.0, 64.5, 1], [17.8, 239.5, 1], [18.2, 198.2, 1], [18.4, 233.5, 1], [20.2, 241.2, 2], [21.7, 219.2, 2], [22.5, 241.8, 1], [30.8, 79.0, 1], [31.5, 77.5, 1], [35.8, 83.3, 2], [87.5, 125.6, 3], [94.6, 127.6, 3], [134.1, 66.2, 1], [140.1, 67.0, 1], [559.7, 794.6, 4]], "BEB_cross_section_Å²": {"12 eV": 0.0366, "15 eV": 0.288, "20 eV": 1.18, "30 eV": 2.71, "50 eV": 4.35, "70 eV": 5.01, "100 eV": 5.3, "200 eV": 4.89, "500 eV": 3.33, "1000 eV": 2.17}, "its_peak": {"eV": 110, "Å²": 5.31}, "BEB_rate_coefficient_for_Maxwellian_electrons_m³_per_s": {"kT = 2 eV": {"value": 4.4e-17, "with_the_methods'_highest_and_lowest_ionisation_energies": [4.4e-17, 5.4e-17]}, "kT = 3 eV": {"value": 4.9e-16, "with_the_methods'_highest_and_lowest_ionisation_energies": [4.9e-16, 5.5e-16]}, "kT = 5 eV": {"value": 4.1e-15, "with_the_methods'_highest_and_lowest_ionisation_energies": [4.1e-15, 4.4e-15]}, "kT = 10 eV": {"value": 2.7e-14, "with_the_methods'_highest_and_lowest_ionisation_energies": [2.7e-14, 2.7e-14]}}, "on_G₀W₀'s_levels": {"G₀W₀_levels_[binding_eV,kinetic_eV,electrons,make-up]": [[11.1, 56.6, 1, "97% O 2p"], [11.7, 220.1, 2, "90% Ni 3d"], [11.8, 118.6, 1, "82% O 2p"], [12.1, 66.8, 1, "98% O 2p"], [12.3, 104.6, 1, "63% O 2p, 36% Ni 3d"], [12.3, 118.8, 1, "48% O 2p, 30% Ni 3d"], [12.5, 157.9, 1, "63% O 2p, 37% Ni 3d"], [12.7, 203.6, 1, "88% Ni 3d"], [13.2, 65.6, 2, "98% O 2p"], [13.4, 240.4, 2, "99% Ni 3d"], [14.2, 108.3, 1, "63% O 2p, 29% Ni 3d"], [14.6, 65.2, 1, "99% O 2p"], [15.5, 204.7, 1, "82% Ni 3d"], [15.9, 163.4, 1, "63% Ni 3d, 37% O 2p"], [16.2, 172.5, 1, "60% Ni 3d, 34% O 2p"], [27.8, 80.7, 2, "91% O 2s"], [30.3, 84.4, 2, "92% O 2s"], [75.5, 125.2, 3, "100% Ni 3p", "DFT's"], [77.5, 126.2, 2, "100% Ni 3p", "DFT's"], [79.7, 127.1, 1, "99% Ni 3p", "DFT's"], [116.5, 65.9, 1, "99% Ni 3s", "DFT's"], [119.1, 66.5, 1, "99% Ni 3s", "DFT's"], [524.1, 794.0, 4, "100% O 1s", "DFT's"]], "BEB_cross_section_Å²": {"12 eV": 0.0402, "15 eV": 0.613, "20 eV": 1.87, "30 eV": 3.67, "50 eV": 5.54, "70 eV": 6.28, "100 eV": 6.61, "200 eV": 6.11, "500 eV": 4.19, "1000 eV": 2.73}, "its_peak": {"eV": 110, "Å²": 6.63}, "BEB_rate_coefficient_for_Maxwellian_electrons_m³_per_s": {"kT = 2 eV": 8e-17, "kT = 3 eV": 8.3e-16, "kT = 5 eV": 6.4e-15, "kT = 10 eV": 3.7e-14}, "agreement": "Its first level, at 11.12 eV, is 1% above ωB97M-V's vertical ionisation energy. Its peak is 25% above that on Hartree–Fock's levels, and its rate at kT = 3 eV is 70% above theirs."}, "in_ωB97M-V": {"dipole_moment_D": 0.0, "mean_polarisability_Å³": 4.96}, "atoms_in_ωB97X-D3(BJ)_Å": "Ni 0.000 0.000 0.000; O 1.610 -0.148 0.592; O -1.611 0.148 -0.591", "notes_on_the_results": {"doubts": ["The methods disagree on the spin of NiO2: the triplet is lower in r²SCAN-D4, by up to 0.21 eV. The relaxed NiO2 is taken as the quintet in every method.", "The methods disagree on the spin of NiO2: the singlet is lower in r²SCAN-D4, by up to 0.29 eV. The relaxed NiO2 is taken as the quintet in every method.", "The methods disagree on the spin of NiO2: in CCSD(T) the triplet, at the anion's structure, is 0.06 eV below the relaxed quintet that is given, in electronic energy."]}, "run_times": ["ωB97X-D3(BJ) relaxations of a neutral species, with its vibrations, and its single points in four functionals and with spin–orbit coupling, and its ions at that structure, its Hartree–Fock orbitals and its dipole in small fields, in PySCF (3 atoms): 631 s on 4 vCPUs (Intel Xeon).", "ωB97X-D3(BJ) single points of a neutral and its cation, with the neutral's Hartree–Fock orbitals and G0W0 levels, in PySCF (3 atoms): 55 s on 4 vCPUs (Intel Xeon)."]}